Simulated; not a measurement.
{"formula": "Cu2MnBr6", "space_group": "C2/c", "property": "magnetic ordering temperature, exchange couplings and magnons", "method": {"name": "r²SCAN+U+rVV10 (U = 3 eV on Cu and 1.7 eV on Mn) fit to collinear orders' energies, with a classical Monte Carlo", "program": "The DFT code and UppASD 6.0.2", "known_error": "On oxides and fluorides with a U it was mostly too low, and came within a quarter of the measured ordering temperature for 7 of 9 in our first test but only 1 of 11 in a second, where it gave 0.1 to 2 times the measured one, and it was far too high for a ferromagnetic iodide."}, "notes": ["The couplings are from the energies of collinear orders, with the relaxed crystal held. 25 runs were made, in cells of up to 36 atoms. The k-meshes have 24 to 45 points.", "Without a U, this fit gave KCuF₃ five times its measured temperature, so with spins on Cu its temperatures may be far too high.", "The Curie–Weiss temperature is much rougher than an ordering temperature, and can have the wrong sign where couplings compete.", "A coupling's neighbours are the number of such pairs that an atom of its first site has, on average.", "With a U the couplings and magnons may still be too strong. Classical spins order too low, which can hide that in the temperature.", "The remaining notes are on the crystal's structure and ground state.", "In our tests on five chlorides and bromides, the gap in r²SCAN with a U was up to 1.5 eV too narrow.", "r²SCAN+U+rVV10 can choose the wrong magnetic order, or give one to a crystal that really has none.", "Where Cu is beyond divalent, the gap and the moments can be false: r²SCAN with a U gave both to LaCuO₃, whose films are paramagnetic metals (Wang et al., arXiv:2504.07369, 2025)."], "caution": "Some of these results are doubtful; see the notes after them.", "structure": {"cell": {"a": 11.756, "b": 12.858, "c": 6.535, "beta": 113.42}, "sites": [["Cu", "8f", 0.1259, 0.0873, 0.157], ["Mn", "4e", 0, 0.4026, 0.25], ["Br", "8f", 0.1425, 0.4336, 0.678], ["Br", "8f", 0.098, 0.0952, 0.5707], ["Br", "8f", 0.1399, 0.2725, 0.151]], "relaxed_in": "r²SCAN+U+rVV10 (U = 3 eV on Cu and 1.7 eV on Mn)", "starting_structure": "a calculated one from the Alexandria database"}, "values": {"curie_temperature_K": 71, "mean_field_temperature_K": 163, "curie_weiss_temperature_K": -113, "model_keeps_the_order": true, "magnon_bandwidth_meV": null, "mean_spins_with_what_they_induce_μB": {"Cu": 1.0, "Mn": 5.0}, "chief_couplings": [{"pair": "Cu–Cu", "distance_Å": 3.63, "neighbours": 1, "spins": "parallel", "J_meV": 10.5}, {"pair": "Cu–Cu", "distance_Å": 3.63, "neighbours": 1, "spins": "parallel", "J_meV": -1.7}, {"pair": "Cu–Cu", "distance_Å": 3.96, "neighbours": 2, "spins": "parallel", "J_meV": -5.7}, {"pair": "Cu–Cu", "distance_Å": 4.95, "neighbours": 1, "spins": "parallel", "J_meV": -3.5}, {"pair": "Mn–Mn", "distance_Å": 4.12, "neighbours": 2, "spins": "parallel", "J_meV": 7.1}, {"pair": "Mn–Mn", "distance_Å": 6.73, "neighbours": 2, "spins": "parallel", "J_meV": -9.4}, {"pair": "Cu–Mn", "distance_Å": 4.44, "neighbours": 1, "spins": "opposed", "J_meV": -10.1}, {"pair": "Cu–Mn", "distance_Å": 4.56, "neighbours": 1, "spins": "opposed", "J_meV": -8.3}, {"pair": "Cu–Mn", "distance_Å": 4.82, "neighbours": 1, "spins": "opposed", "J_meV": -11.2}, {"pair": "Cu–Mn", "distance_Å": 6.76, "neighbours": 1, "spins": "opposed", "J_meV": -3.5}]}, "ground_state": {"method": "r²SCAN+U+rVV10", "program": "dft", "energy_above_hull_meV_per_atom": 75, "magnetic_order": "ferrimagnetic"}, "notes_on_the_results": {"notes": ["They are fitted to E = −Σ J e·e over pairs of unit vectors, so a positive J favours parallel spins. There are 16 couplings, out to 6.8 Å, which take in those of longer bonds. Of the couplings, 6 are too small to tell from none, and taken as none. The fit has no separate term for one bond within that reach, at 6.77 Å, so its coupling is either missing or taken in by others. The fit misses the energies by 0.87 meV per spin, where those energies span 45 meV per spin. So large a misfit could hide weak couplings that matter, so the results are rough.", "All of one atom's couplings add up to: Cu +26.9, Mn +61.5 meV. In such a sum each counts as positive where it favours this order. In the model, parallel spins lie 44 meV per spin above this order, with the structure held.", "Cooled in UppASD, the model ends in a spiral or canted state, 0.03 meV per spin below this order. That gain is only 0.1% of the cooled state's energy. In that state the Cu–Cu pairs at 3.96 Å that are parallel in this order have a mean cosine of +0.80, and the Cu–Mn pairs at 4.56 Å that are opposed in this order have a mean cosine of −0.92. That is so near to this order that it counts as the same.", "Couplings that oppose this order cancel 31% of those that favour it. The Monte Carlo's figure is sensitive to errors in that share. In a ferrimagnet the Curie–Weiss temperature describes only the susceptibility far above the transition, and says little about the transition itself.", "Since this order isn't stable in the model, it has no magnons.", "With the same couplings, quantum spins that all had one S would have mean-field and Curie–Weiss temperatures (S + 1)/S times as large as these classical ones. But the model's moments differ in size, and if the real spins do too, no such factor holds.", "The remaining notes are on the crystal's structure and ground state.", "The crystal's relaxation moved far from the starting structure.", "The crystal's strongest bonds, judged by their lengths, formed layers before its relaxation, and now form a three-dimensional network."]}, "run_times": {"this_property": ["r²SCAN+U+rVV10 single point, 25 runs (spin-polarised): from 6 s (18 atoms, 45 k-points) to 66 s (36 atoms, 24 k-points) on 16 vCPUs, summing to 12 min.", "UppASD, classical Heisenberg Monte Carlo temperature scan with the model's ground state (6 spins and 30 couplings per cell, supercells of some thousands of spins): 31 s on 16 vCPUs (AMD EPYC).", "Together these used 3.5 vCPU-hours."]}}